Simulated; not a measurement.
{"formula": "Ba2Rh2SnSi", "space_group": "P4mm", "property": "magnetic ground state among collinear orders", "method": {"name": "r²SCAN+rVV10", "program": "dft", "known_error": "On metals with no moment on V to Ni or in an f shell in our tests, it told rightly whether a magnet has a net moment or is an antiferromagnet in 4 of 7, gave moments to 7 of 18 that have no magnetic order, and made weak magnets' moments several times too large. Its competing phases and elements may have used any of our builds. Put on one zero, their energies agreed within 0.13 meV per atom in nine of ten, but about one magnetic run in fifty ended in another state."}, "notes": ["The moments are spins alone, and a site's is that within a sphere whose radius is about 0.4 of its atom's shortest bond.", "A label such as Ba1 counts that element's sites, in the structure's order.", "The values with spin–orbit coupling rest on a further run, with no atom moved and the spins started along c. All the others leave it out.", "r²SCAN+rVV10 can give a metal moments that are too large, or that the real one lacks, and can choose the wrong order."], "caution": "Some of these results are doubtful; see the notes after them.", "structure": {"cell": {"a": 4.241, "c": 9.832}, "sites": [["Ba", "1a", 0, 0, 0], ["Ba", "1b", 0.5, 0.5, 0.4], ["Rh", "2c", 0.5, 0, 0.7249], ["Sn", "1a", 0, 0, 0.5678], ["Si", "1b", 0.5, 0.5, 0.8297]], "relaxed_in": "r²SCAN+rVV10", "starting_structure": "a calculated one from the Open Quantum Materials Database"}, "values": {"magnetic_order": "ferromagnetic", "kind_of_order_is_decided_in_this_method": false, "net_moment_μB_per_formula_unit": 0.79, "magnetisation_T": 0.052, "site_moments_μB": {"Ba1": 0.07, "Ba2": 0.06}, "spin_polarisation_at_fermi_level_percent": -39, "with_spin_orbit": {"net_spin_moment_μB_per_formula_unit": 0.81}, "without_it_on_the_same_k_points": {"net_spin_moment_μB_per_formula_unit": 0.81}, "list_of_orders": [{"order": "parallel spins", "energy_meV_per_magnetic_atom": 0}, {"order": "no moments", "energy_meV_per_magnetic_atom": 35}]}, "ground_state": {"method": "r²SCAN+rVV10", "program": "dft", "energy_above_hull_meV_per_atom": 78}, "notes_on_the_results": {"notes": ["By their coarse meshes of k-points, the list's energies can be several meV off.", "The polarisation is averaged over about 0.1 eV, and is negative since it favours the minority spin.", "The magnetic order is undecided, since a rougher run with opposed spins, which are slight within the atomic spheres, ended near or below parallel spins and wasn't followed up. The values are for the lowest of the other states.", "No state is clearly lower than this one, of those found from seven collinear starts. The list's distances and energies, per Ba, are from rougher runs with fewer k-points, on the structure relaxed from parallel spins. With the two compared states relaxed and with the full k-points, the best other state lies 31 meV per Ba higher. Most of the moment lies outside the spheres of the atoms that count as magnetic, so these energies aren't couplings between those atoms' spins. One rougher run, whose opposed spins are slight within the atomic spheres, ended 1.3 meV per Ba below parallel spins, and isn't counted among the other states. So parallel spins may lead by less or not at all."]}}